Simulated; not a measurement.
{"formula": "Pd2Al", "space_group": "Pnma", "property": "relaxed structure and ground state", "method": {"name": "rVV10", "program": "VASP 6.6.1", "in_general": "The crystal is relaxed with density functional theory in VASP, a plane-wave PAW code, using rVV10, a nonlocal van der Waals functional, with spin. DFT starts from a learned potential's guess (PET-MAD or PET-OMat) where that lies near the starting structure, and from the starting structure too where the guess goes far. A few collinear magnetic orders are tried wherever a moment survives, and the relaxation keeps the starting symmetry unless such an order lowers it. All this is at 0 K, for perfectly ordered crystals, without zero-point energy, spin–orbit coupling or a Hubbard U. VASP gives the energies, forces and stresses, and our own optimiser moves the atoms and the cell, with the stress corrected for the finite cutoff."}, "values": {"volume_Å3_per_atom": 15.02, "density_g_per_cm3": 8.84, "formation_energy_eV_per_atom": -0.782, "band_gap_eV": 0.0, "magnetic_order": "none"}, "structure": {"cell": {"a": 5.521, "b": 4.13, "c": 7.908}, "sites": [["Pd", "4c", 0.0406, 0.25, 0.2095], ["Pd", "4c", 0.1654, 0.25, 0.5662], ["Al", "4c", 0.199, 0.25, 0.8937]], "relaxed_in": "rVV10", "starting_structure": "a calculated one from the Materials Project", "before_relaxation": {"space_group": "Pnma", "cell": {"a": 5.42, "b": 4.072, "c": 7.813}, "sites": [["Pd", "4c", 0.0426, 0.25, 0.2118], ["Pd", "4c", 0.1658, 0.25, 0.5661], ["Al", "4c", 0.1946, 0.25, 0.8949]]}}, "notes_on_the_results": {"notes": ["Relaxed Pd₂Al: space group Pnma, 12 atoms in the primitive cell, 15.02 Å³ per atom, 8.84 g/cm³", "Neighbours: Pd1 has 5 Al (2 at 2.58, 1 at 2.65 and 2 at 2.91 Å) and 8 Pd at 2.83 to 3.01 Å. Pd2 has 5 Al (3 at 2.59, 1 at 2.60 and 1 at 2.96 Å) and 8 Pd at 2.86 to 3.01 Å. Al has 10 Pd at 2.58 to 2.96 Å. The shortest Al–Al distance is 3.45 Å.", "Formation energy: −0.782 eV per atom, from fcc Pd (space group Fm-3m, ferromagnetic in rVV10, unlike the real metal) and fcc Al (space group Fm-3m).", "Magnetism: no moments. No lower state came from starting with parallel spins.", "Band gap (rVV10): none, so it is a metal. The density of states at the Fermi level, averaged over about 0.1 eV, is 0.41 per eV per atom."]}, "run_times": {"this_calculation": ["VASP, rVV10 single point, 4 runs (12 atoms): from 84 s (36 k-points, spin-polarised, light settings) to 3.0 min (240 k-points) on 16 vCPUs, summing to 8.3 min.", "The learned potential PET-OMat, finite-difference Hessian to precondition DFT's relaxation (12 atoms): 10 s on 4 vCPUs (AMD EPYC).", "VASP, rVV10 relaxation (12 atoms, 108 k-points, 4 steps): 5.6 min on 16 vCPUs (AMD EPYC).", "VASP, rVV10 single point with band energies (12 atoms, 240 k-points, bands at 137 k-points): 4.8 min on 16 vCPUs (AMD EPYC).", "Together these used 5.0 vCPU-hours."]}}